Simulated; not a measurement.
{"formula": "CaPaO2N", "space_group": "I4/mcm", "property": "band gap", "method": {"name": "HSE06, without phonons or spin–orbit coupling, but for the values that name the coupling", "program": "dft", "known_error": "In our three tests on gaps that end in an empty f level, HSE06 without spin–orbit coupling lay 0 to 1.1 eV above the measured optical gap."}, "notes": ["HSE06's band edges were sought on its k-mesh, at points where the ground state's bands lie at or near their edges, and where its own levels pointed to a narrower gap. So a place that symmetry doesn't fix is usually taken from those bands, and is only rough.", "The change that spin–orbit coupling makes to the gap is from HSE06 made self-consistent with it.", "Coordinates of k are in the reciprocal axes of the conventional cell.", "The remaining notes are on the crystal's structure and ground state.", "Few compounds of Pa have been made, so a missing competing phase is likelier than usual."], "values": {"band_gap_eV": 3.38, "gap_type": "indirect", "valence_top_at": "Γ", "conduction_bottom_at": "near k = (0, 0, 0.67)", "least_direct_gap_eV": 3.56, "least_direct_gap_at": "Γ", "band_gap_with_spin_orbit_eV": 3.18, "least_direct_gap_with_spin_orbit_eV": 3.36}, "structure": {"cell": {"a": 5.951, "c": 8.594}, "sites": [["Ca", "4b", 0, 0.5, 0.25], ["Pa", "4c", 0, 0, 0], ["O", "8h", 0.1597, 0.6597, 0], ["N", "4a", 0, 0, 0.25]], "relaxed_in": "r²SCAN", "starting_structure": "a guess, made by putting other elements into a known structure and scaling its cell"}, "ground_state": {"method": "r²SCAN", "program": "dft", "energy_above_hull_meV_per_atom": 185, "band_gap_eV": 2.02, "band_gap_with_spin_orbit_eV": 1.8, "magnetic_order": "none"}, "run_times": {"this_property": ["HSE06 single point with band energies (10 atoms, 75 k-points, bands at 5 k-points): 28 s on 16 vCPUs (AMD EPYC).", "HSE06 single point (10 atoms, 3×3×3 k-mesh): 13 s on 16 vCPUs (Intel Xeon).", "HSE06+SOC single point (10 atoms, 3×3×3 k-mesh): 45 s on 16 vCPUs (AMD EPYC).", "Together these used 23 vCPU-minutes."]}}